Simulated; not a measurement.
{"formula": "NaAg2EuF8", "space_group": "I422", "property": "band gap", "method": {"name": "HSE06, without phonons or spin–orbit coupling", "program": "dft", "known_error": "We have no test on trivalent europium, whose empty 4f level may set the gap, and in our tests on three chalcogenides of divalent europium, whose gaps start from 4f levels, HSE06 was 1 to 1.5 eV narrower than the measured gap."}, "notes": ["The least direct gap is taken within one spin.", "HSE06 with spin–orbit coupling isn't set up here for magnets.", "Spin–orbit coupling, which is left out, splits a partly filled f shell, and may change this gap markedly.", "Coordinates of k are in the reciprocal axes of the conventional cell.", "The remaining notes are on the crystal's structure and ground state.", "r²SCAN puts Eu's filled 4f levels too high, which narrows the gap of a compound of divalent Eu or closes it, and its volume can be 5% too small. It also binds trivalent Eu too weakly, by about 0.6 eV for each Eu atom beyond its usual error, in our test against measurement.", "r²SCAN can choose the wrong magnetic order, or give one to a crystal that really has none."], "caution": "The crystal's structure or ground state is in some doubt; see the notes after the results.", "structure": {"cell": {"a": 5.511, "c": 10.918}, "sites": [["Na", "2a", 0, 0, 0], ["Ag", "4d", 0, 0.5, 0.25], ["Eu", "2b", 0, 0, 0.5], ["F", "16k", 0.1886, 0.2977, 0.6182]], "relaxed_in": "r²SCAN", "starting_structure": "a calculated one, made by putting other elements into a structure from the Materials Project or the Crystallography Open Database and relaxing it with the learned potential PET-OMat"}, "values": {"band_gap_eV": 2.82, "gap_type": "between opposite spins", "valence_top_at": "zone-boundary point k = (0.5, 0.5, 0)", "conduction_bottom_at": "zone-boundary point k = (0.5, 0.5, 0)", "least_direct_gap_eV": 3.47, "least_direct_gap_at": "zone-boundary point k = (0.5, 0.5, 0)", "band_gap_with_spin_orbit_eV": null}, "ground_state": {"method": "r²SCAN", "program": "dft", "energy_above_hull_meV_per_atom": 0, "band_gap_eV": 0.75, "magnetic_order": "ferromagnetic", "kind_of_order_is_decided_in_this_method": false}, "notes_on_the_results": {"notes": ["The valence top is in the majority spin, and the conduction bottom in the other.", "The remaining notes are on the crystal's structure and ground state.", "Its Eu has a moment of about 6 μB, which marks it as trivalent, or nearly so. The real trivalent ion has no moment in its ground state, since its orbital moment, which is left out here, cancels its spin. r²SCAN also puts its one empty majority-spin 4f level at or just above the Fermi level, which closes any real gap or makes it far too narrow.", "The magnetic order is undecided, since the lowest states are too close to rank with confidence."]}, "run_times": {"this_property": ["HSE06 single point with band energies (12 atoms, 75 k-points, bands at 8 k-points, spin-polarised): 47 s on 16 vCPUs (AMD EPYC)."]}}